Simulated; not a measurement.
{"formula": "InGaSb2", "space_group": "P-4m2", "property": "refractive index and optical absorption", "method": {"name": "r²SCAN+rVV10 by independent particles, moved to HSE06's gap, without excitons, local fields, phonons or spin–orbit coupling", "program": "dft"}, "caution": "Some of these results are doubtful; see the notes after them.", "values": {"refractive_index_at_589_nm": null, "onset_of_direct_absorption_at_1_per_μm_eV": null}, "structure": {"cell": {"a": 4.455, "c": 6.346}, "sites": [["In", "1a", 0, 0, 0], ["Ga", "1c", 0.5, 0.5, 0.5], ["Sb", "2g", 0, 0.5, 0.2674]], "relaxed_in": "r²SCAN+rVV10", "starting_structure": "a calculated one from the Materials Project"}, "ground_state": {"method": "r²SCAN+rVV10", "program": "dft", "energy_above_hull_meV_per_atom": 17, "magnetic_order": "none"}, "notes_on_the_results": {"notes": ["The unshifted direct gap is under 0.15 eV. The dipoles grow as one over that gap, and a shift doesn't shrink them, so the absorption near the edge can be far too high. So none of the figures in these notes is given as a value.", "Optical spectrum by independent particles, in the DFT code with r²SCAN+rVV10, without excitons, local fields, phonons or spin–orbit coupling. Every transition is moved up by 0.32 eV, which makes the least direct gap 0.40 eV, as in HSE06. That is also its band gap.", "The transition across r²SCAN+rVV10's least direct gap, at Γ, is allowed: its Kane energy 2|p|²/m is 9.45 eV, as a mean over polarisations (14 across c and 0.00 along c). That is summed over the 2 transitions within about 0.03 eV of the lowest. Another strong one lies only 0.12 eV higher, and isn't counted.", "Averaged over polarisations, absorption reaches 1 per μm (10⁴ cm⁻¹) at 0.52 eV, which is 0.11 eV above the band gap of 0.40 eV, and 10 per μm at 1.75 eV. At 589 nm (2.10 eV) it is 34 per μm.", "Some polarisation reaches 1 per μm at 0.45 eV, and at 0.62 eV all of them do, a spread of 0.17 eV. By axis, it is first reached at 0.45 eV across c and 0.62 eV along c.", "Up to 7 eV, the mean ε₂ has a peak of 25 at 4.0 eV.", "With the ions held, the mean permittivity is 14.75 in the static limit, for a long-wave index of 3.84 and a birefringence of 0.044. At 589 nm the mean refractive index is 4.33 (4.23 across c and 4.52 along c), with a birefringence of 0.292. That photon's energy lies above the direct gap, so the index there is the real part of a complex one, and can change fast with the wavelength. The mean index doesn't rise from 656 nm to 486, where it is 4.76 and 3.80, so it has no Abbe number.", "Sunlight (AM1.5G) offers 66.9 mA/cm² above the band gap of 0.40 eV, of which a film 500 nm thick on a mirror, with no reflection at its front, absorbs 63.2. With only the radiative loss of a perfect absorber with that gap, the film's efficiency would be 9.2%.", "The shift exceeds the gap that it corrects, so the strength of the absorption near the edge is uncertain. If p, d or f levels of Sb form a band edge, spin–orbit coupling mixes them, which can shrink the spread between polarisations.", "The remaining notes are on the crystal's structure and ground state.", "Another structure of this formula, one from Alexandria in space group I-42d, lies 11 meV per atom below the crystal.", "In r²SCAN+rVV10, a gap as narrow as this crystal's is often half the real one, or less."], "on_the_method": {"known_error": "Our tests don't cover a spectrum that fails its checks."}}, "run_times": {"this_property": ["HSE06 single point with band energies, 2 runs (4 atoms, 108 k-points): 13 s (bands at 1 k-point) and 19 s (bands at 3 k-points) on 16 vCPUs (AMD EPYC).", "r²SCAN+rVV10 single point with independent-particle optics, 2 runs (4 atoms, 490 k-points): 18 s (1 k-point for the optics, 7 empty bands) and 6.0 min (23 empty bands) on 4 vCPUs (AMD EPYC).", "Together these used 34 vCPU-minutes."]}}